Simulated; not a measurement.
{"formula": "Sc3Si5", "space_group": "P-62m", "property": "phonon-limited electrical resistivity", "method": {"name": "Harmonic phonons and their coupling to the electrons by linear response in r²SCAN, without spin–orbit coupling, and then the Boltzmann equation, whose result our own script scales to the converged plasma energy", "program": "dft", "known_error": "In our tests it gave 0.35 to 1.6 times the measured resistivities of 37 compounds, and typically 0.85 times."}, "notes": ["The mesh of phonons stands for a supercell 12 Å wide. The electrons' smearing of 0.4 eV, with which the phonons were calculated, can hide a weak charge-density wave. For the sums over the Fermi surface, the phonons and their coupling were interpolated onto a much denser mesh.", "The resistivity that is given without an axis is the inverse of the conductivity's mean over directions, the mean free path is a mean too, and the plasma energy a root mean square.", "In our tests on 20 superconductors, λ in r²SCAN was typically 1.5 times the value inferred from experiment."], "caution": "Some of these results are doubtful; see the notes after them.", "structure": {"cell": {"a": 6.302, "c": 3.884}, "sites": [["Sc", "3f", 0.3595, 0, 0], ["Si", "2d", "1/3", "2/3", 0.5], ["Si", "3g", 0.7475, 0, 0.5]], "relaxed_in": "r²SCAN", "starting_structure": "a calculated one, made by putting other elements into a structure from the Materials Project or the Crystallography Open Database and relaxing it with the learned potential PET-OMat"}, "values": {"resistivity_300K_microohm_cm": 42, "resistivity_by_axis_300K_microohm_cm": {"a": 40, "c": 44}, "resistivity_rise_300K_percent_per_K": 0.39, "resistivity_77K_microohm_cm": 4.4, "resistivity_of_8nm_wire_along_best_of_three_axes_300K_microohm_cm": 64, "current_weighted_mean_free_path_300K_nm": 5.6, "drude_lifetime_300K_fs": 9.8, "electronic_thermal_conductivity_by_wiedemann_franz_300K_W_per_m_K": 18, "plasma_energy_eV": 3.5, "plasma_energy_by_axis_eV": {"a": 3.5, "c": 3.4}, "root_mean_square_fermi_speed_1e6_m_per_s": 0.42, "states_of_both_spins_at_fermi_level_per_eV_per_atom": 0.43, "electron_phonon_coupling_lambda": 0.51, "transport_electron_phonon_coupling": 0.5, "phonon_energy_below_which_half_of_the_transport_coupling_lies_meV": 24, "phonon_energy_below_which_half_of_the_resistivity_at_77K_lies_meV": 18}, "ground_state": {"method": "r²SCAN", "program": "dft", "energy_above_hull_meV_per_atom": 26, "magnetic_order": "none"}, "notes_on_the_results": {"notes": ["The density of states is averaged over much less than 0.1 eV, and a mean over that range differs from it.", "In μΩ cm, the resistivity is 1207 times the transport coupling, λ_tr, over the square of the plasma energy in eV, times 0.91 for how fully 300 K excites the phonons, and times 0.91 for the rest: the current favours the states that scatter least, and the bands change within kT of the Fermi level. The rise with temperature and the value at 77 K are by Ziman's formula, which at 77 K lay 10 to 80% above the full Boltzmann equation in our tests.", "The wire is a square one along a, the best of three directions at right angles, whose walls scatter every electron diffusely. Wires in other directions may differ: in our two tests on cubic metals, they gave up to 7% more in NiAl, and about twice as much in ReO₃.", "The mean free path isn't scaled to the converged plasma energy, and its convergence with the mesh for the Fermi surface wasn't checked. With an eighth of the points on the mesh for the Fermi surface, the resistivity comes out within 1%, and the wire's differs by under 1%. The full mesh's density of states is within 3% of the converged one. The phonons' own mesh wasn't refined. At q = (0, 0, 0.5) and q = (0.5, 0, 0.5) in the reciprocal axes of the cell that is given, where a distortion would double the primitive cell, the phonons are merely interpolated, so an instability there could be missed."]}, "run_times": {"this_property": ["r²SCAN single point, 2 runs (8 atoms): 6 s (96 k-points) and 12 s (832 k-points) on 4 vCPUs.", "r²SCAN relaxation (8 atoms, 360 k-points, 2 steps): 18 s on 4 vCPUs (Intel Xeon Platinum 8488C).", "r²SCAN DFPT electron–phonon coupling with its ground state, Boltzmann resistivity and Eliashberg equations (8 atoms, 324 k-points, 12-point q-mesh, 12,000-point fine k- and q-mesh): 11 min on 16 vCPUs (AMD EPYC).", "Together these used 2.9 vCPU-hours."]}}